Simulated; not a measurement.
{"material": "amorphous Ga₃₈Sn₃₃In₂₉ oxide", "nominal_atomic_percent": {"Ga": 14.26, "In": 10.88, "O": 62.48, "Sn": 12.38}, "how_its_cells_were_made": "The learned potential PET-MAD-S 1.6 cooled 6 melts of about 101 atoms (starting temperature 3300 to 3800 K) at 74 to 84 K/ps, with its pressure corrected to DFT's, to 45% of their starting temperature, and then to 300 K in a few ps. VASP, in r²SCAN+rVV10 without spin, then relaxed each glass's atoms and volume at 0 K. Springs kept the hot anions from pairing. So fast a quench leaves more disorder than a real glass has, and the composition may really crystallise or unmix.", "cell": "Number 6 of 6. One cell's values scatter about the glass's.", "atoms_in_the_cell": {"Ga": 13, "In": 11, "O": 60, "Sn": 12}, "structure": {"method": "A learned potential's quench, last relaxed in r²SCAN+rVV10 by our DFT code.", "cubic_cell_side_angstrom": 10.714, "positions_angstrom": {"Ga": [[5.87, 1.38, 1.69], [1.88, 10.34, 0.2], [5.5, 9.86, 3.66], [8.87, 8.4, 4.7], [4.69, 6.1, 2.07], [1.79, 5.53, 9.8], [3.49, 7.52, 4.88], [7.94, 6.21, 2.08], [0.8, 7.7, 5.7], [5.94, 0.86, 8.43], [0.6, 10.15, 3.17], [0.53, 2.37, 9.99], [0.31, 3.98, 7.27]], "In": [[1.92, 7.39, 1.9], [10.67, 2.11, 4.62], [7.35, 3.65, 7.64], [8.77, 6.27, 6.98], [7.83, 0.78, 5.73], [2.42, 3.03, 1.6], [7.07, 8.85, 7.96], [4.41, 2.43, 4.77], [8.44, 10.25, 2.31], [5.06, 9.03, 0.14], [9.99, 8.04, 10.26]], "O": [[4.69, 6.55, 6.08], [3.68, 1.37, 6.42], [7.46, 7.88, 6.11], [10.14, 0.83, 2.56], [4.78, 2.23, 8.83], [0.84, 9.36, 9.74], [1.4, 3.93, 10.66], [8.66, 7.35, 8.77], [3.94, 7.68, 1.29], [3.56, 4.47, 8.99], [7.62, 5.14, 5.46], [3.62, 3.99, 6.35], [1.25, 2.64, 8.17], [9.55, 2.63, 0.05], [1.68, 9.51, 1.83], [4.46, 2.15, 0.83], [4.15, 0.24, 4.2], [0.71, 3.87, 5.48], [5.76, 5.25, 3.57], [7.7, 1.39, 1.27], [3.39, 9.89, 9.84], [2.1, 6.33, 5.68], [9.91, 6.97, 5.39], [9.73, 1.61, 6.46], [6.31, 6.4, 1.15], [8.64, 2.36, 3.98], [8.7, 10.03, 8.41], [3.26, 6.28, 3.39], [7.26, 10.26, 4.06], [3.04, 7.05, 8.81], [1.33, 0.57, 4.46], [1.3, 5.37, 7.99], [3.82, 4.77, 1.05], [6.55, 2.64, 5.84], [6.01, 7.83, 9.43], [0.55, 8.42, 7.36], [1.67, 0.0, 7.36], [1.92, 8.72, 4.55], [2.95, 3.38, 3.6], [6.72, 4.22, 10.15], [3.48, 8.87, 6.64], [1.0, 6.84, 0.08], [0.63, 6.24, 3.04], [8.91, 9.71, 0.4], [10.35, 0.94, 9.18], [9.9, 8.96, 3.21], [6.85, 5.62, 7.96], [7.52, 1.86, 8.59], [6.39, 10.56, 9.89], [9.38, 9.9, 5.72], [5.86, 2.39, 3.26], [7.74, 7.35, 3.51], [8.78, 6.54, 0.49], [5.66, 10.23, 1.84], [8.22, 4.4, 2.44], [6.27, 10.57, 6.94], [9.33, 4.38, 7.7], [5.09, 8.15, 4.11], [0.47, 3.31, 2.79], [1.69, 1.41, 0.43]], "Sn": [[3.31, 5.76, 7.3], [9.37, 2.73, 1.99], [2.31, 8.89, 8.36], [10.36, 10.56, 7.43], [3.16, 2.69, 7.78], [4.86, 3.73, 10.39], [6.34, 6.67, 4.92], [7.15, 3.75, 4.08], [2.76, 10.45, 5.61], [1.67, 4.93, 4.03], [8.49, 0.69, 9.99], [7.17, 6.23, 9.91]]}}, "density": {"method": "The volume that VASP's r²SCAN+rVV10 gave after the learned potential's quench.", "known_error": "It was 4% from the measured density (root mean square) in 45 oxide glasses and dense films.", "g_per_cm3": 6.15}, "thermal_conductivity": {"method": "Calculated by the harmonic theory of Allen and Feldman, in r²SCAN+rVV10 without spin, by our plane-wave PAW DFT code. That relaxed the cell's atoms again at its volume, to 0.003 eV/Å, and found its force constants by perturbation theory, at 500 eV and Γ. They were interpolated to 4×4×4 wavevectors, with the long-ranged forces of the Born charges. A mode's diffusivity sums its couplings to the others by the heat flux, and we gave that sum's delta function a Gaussian's standard deviation of 1.1 meV, which is four spacings of the lower half of the modes. The modes have Bose–Einstein statistics, and the structure is frozen at every temperature. Anharmonicity, the long free paths of sound waves, any electrons' heat and a film's interfaces are left out.", "known_error": "It usually reads low, and it failed its check on films. For about 55 bulk oxide glasses at room temperature, it gave a median 0.8 of the measured value, and 0.65 to 1.1 for eight in ten. About a quarter of those were measured as diffusivities, which we multiplied by our own heat capacities. For 19 oxide and nitride films the median was 0.8 too, but that range was 0.5 to 1.6, and it predicted the changes between one laboratory's films no better than assuming none. In–Zn and In–Ga–Zn oxides read 0.45 to 0.75, and no oxide of Hf or Zr could be checked. Other temperatures are nearly unchecked, and the cold values can be much lower still, as Si₃N₄'s was at 100 K.", "at_300_k_w_per_m_k": 0.763, "along_x_y_and_z_at_300_k_w_per_m_k": [0.706, 0.77, 0.812], "by_temperature_w_per_m_k": {"100 K": 0.424, "150 K": 0.558, "200 K": 0.651, "250 K": 0.717, "300 K": 0.763, "400 K": 0.82, "500 K": 0.852, "600 K": 0.871}}, "dielectric_response": {"method": "Perturbation theory in r²SCAN+rVV10 by our DFT code, on a shifted 2×2×2 mesh, with the ions' part from the harmonic modes at Γ. One soft mode can dominate that part in a cell.", "known_error": "These weren't themselves checked against measurements. In 356 oxide cells both constants were a median 2% above those of a method in VASP, whose static constant erred by about 25% against measured oxides. That one was 1.6 to 1.8 times too high for five of nine films with much La or Zr, and only 0.4 to 0.6 of the four highest measured constants, those of Nb₂O₅, SrTa₂O₆, LaLuO₃ and a bismuth borate.", "electronic_dielectric_constant": 4.06, "static_dielectric_constant": 14.6, "mean_born_charges_e": {"Ga": 2.99, "In": 3.29, "O": -2.04, "Sn": 3.97}}, "run_times": ["r²SCAN+rVV10 relaxation, perturbation theory with a field and Allen–Feldman sums in our DFT code (96 atoms): 647 s on 16 vCPUs (AMD EPYC)."]}